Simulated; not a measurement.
{"formula": "Na3Ba3SbAs2", "space_group": "P-62m", "property": "spin–orbit splittings at the band edges", "method": {"name": "r²SCAN with spin–orbit coupling", "program": "dft", "known_error": "In our tests on 11 semiconductors with no atom heavier than tellurium, r²SCAN's split-off energies were typically 5% under the measured ones (in Carrier and Wei, arXiv:cond-mat/0403409), while its gaps are usually too narrow, and its spin splittings have had only one test against measurement (Sakano et al., arXiv:1205.3005)."}, "notes": ["The bands, and so the gap, were made self-consistent with spin–orbit coupling, with no atom moved.", "The remaining notes are on the crystal's structure and ground state.", "The gap in r²SCAN+rVV10 is typically 20 to 30% too narrow, by our tests."], "values": {"r²SCAN_gap_without_the_coupling_eV": 1.24, "r²SCAN_gap_with_the_coupling_eV": 1.2, "valence_top_at": "Γ", "conduction_bottom_at": "Γ", "valence_spin_splitting_meV": 0, "valence_spin_splitting_coefficient_α_eV_Å": "under 0.05", "conduction_spin_splitting_meV": 0, "conduction_spin_splitting_coefficient_α_eV_Å": "under 0.05"}, "structure": {"cell": {"a": 8.175, "c": 4.862}, "sites": [["Na", "3f", 0.2481, 0, 0], ["Ba", "3g", 0.5704, 0, 0.5], ["Sb", "1b", 0, 0, 0.5], ["As", "2c", "1/3", "2/3", 0]], "relaxed_in": "r²SCAN+rVV10", "starting_structure": "a calculated one from the Open Quantum Materials Database"}, "ground_state": {"method": "r²SCAN+rVV10", "program": "dft", "energy_above_hull_meV_per_atom": 1, "magnetic_order": "none"}, "notes_on_the_results": {"notes": ["Without the coupling, neither edge is a threefold level that lies clear of the other bands, so no split-off energy is given.", "Spins at the valence edge: the band's two branches lie within 1 meV of each other. Near Γ they have no splitting that is linear in k, or one with a coefficient under 0.05 eV Å.", "Spins at the conduction edge: the band's two branches lie within 1 meV of each other. Near Γ they have no splitting that is linear in k, or one with a coefficient under 0.05 eV Å."]}, "run_times": {"this_property": ["r²SCAN single point, 2 runs (9 atoms): 10 s (45 k-points) and 18 s (200 k-points) on 4 vCPUs (Intel Xeon).", "r²SCAN single point with band energies, 2 runs (9 atoms, 45 k-points): 12 s (bands at 3 k-points) and 31 s (bands at 49 k-points) on 4 vCPUs (Intel Xeon).", "r²SCAN+SOC single point with band energies (9 atoms, 45 k-points, with a search for the band edges over many further k-points): 43 s on 16 vCPUs (Intel Xeon).", "Together these used 16 vCPU-minutes."]}}